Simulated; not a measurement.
{"formula": "RbCl", "space_group": "Fm-3m", "property": "the band gap in LAK, TASK, mTASK or HLE17, semilocal stand-ins for a hybrid", "method": {"name": "a meta-GGA made for gaps, starting from the crystal as relaxed in r²SCAN+rVV10", "program": "VASP 6.6.1", "settings": {"functional": "mTASK"}, "run_in": "mTASK", "in_general": "Each meta-GGA is self-consistent on the ground state's structure and magnetic order, without spin–orbit coupling. In our tests against measured gaps, mean errors for s–p semiconductors and wide-gap insulators were: TASK +0.1 and −0.5 eV, mTASK +0.4 and +0.5, LAK −0.2 and −2.4, HLE17 −0.3 and −1.7, and r²SCAN −0.6 and −2.5. All were low for oxides with empty d shells, and TASK averaged −0.7 in oxides and fluorides. VASP gives the levels, and our own scripts find the band edges. Any check in GPAW calls Libxc through a wrapper of our own for LAK and HLE17, and makes some of its PAW files afresh."}, "values": {"band_gap_in_mTASK_in_eV": 9.91, "excess_of_the_least_direct_gap_over_the_band_gap_in_mTASK_in_eV": 0}, "structure": {"cell": {"a": 6.547}, "sites": [["Rb", "4a", 0, 0, 0], ["Cl", "4b", 0.5, 0.5, 0.5]], "relaxed_in": "r²SCAN+rVV10", "starting_structure": "a measured one from the Crystallography Open Database"}, "notes_on_the_results": {"notes": ["Band gap in mTASK, by VASP, on the structure that r²SCAN+rVV10 gave: 9.91 eV, direct, at Γ.", "Band gap in r²SCAN+rVV10 itself, by our DFT code in the ground state: 5.53 eV, direct, at Γ."]}, "run_times": {"this_calculation": ["VASP, mTASK ground state and band-edge search (2 atoms, 5×5×5 k-mesh): 34 s on 16 vCPUs (AMD EPYC)."]}}